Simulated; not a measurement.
{"step": "MoONCl* → MoOCl* + N*", "face": "β-Mo₂N(001)", "about": "Part of a network of reactions for the thermal atomic layer deposition of Mo2N on itself. The slab was cut from the crystal at rev-vdW-DF2's lattice (a = 4.244, c = 7.987 Å), and is 10.3 Å thick, with its lowest 67% of atoms held and Mo and N outermost. In rev-vdW-DF2 it had the lowest surface energy of 12 endings with the film's own formula, of 8 low-index faces that aren't polar, each in its smallest cell. In rev-vdW-DF2's tests of this slab with Cl, CO and an adatom, a finer k-mesh than the energies' moved an energy of adsorption by up to 0.03 eV (1.3%), a wider cell (where the site was the same) by 0.01 eV (0.4%), and more held layers by 0.01 eV (0.6%), where the percentages are of those energies' mean size. In rev-vdW-DF2 3.5% of the bulk crystal's phonon modes are imaginary, down to 125i cm⁻¹, so it may distort, though this slab didn't. By that functional's static energies this ending would take up more N wherever the film is stable, so a lone fragment here binds to a face that would probably be partly covered. Vibrations are taken on a rigid slab, so by the reduced mass the stretch of a bond to one of its N, other than H's, can be a quarter or more too low. The film is taken to be this form of the crystal, though it may grow in another, or be amorphous.", "method": "Plane-wave PAW DFT in our DFT code. rev-vdW-DF2 made the structures and vibrations, from starts that learned potentials proposed, and r²SCAN+rVV10, optB88-vdW and RPBE are single points on those structures. optB88-vdW is close kin to rev-vdW-DF2, so their agreement shows little, and RPBE has no dispersion, so it binds large fragments too weakly. A star marks what is adsorbed. Each fragment is alone in its cell on a clean face, where a film that grows is crowded and rough. Energies are electronic, with no zero-point energy unless they say so. The slab is Mo72N36, with its lowest 72 atoms held, in a cell of 1.08 nm² by 27.5 Å, with a dipole correction. Its k-mesh is 2×2 shifted for structures and 3×3 shifted for energies, which are extrapolated from a Gaussian smearing of 0.2 eV. Each energy had a search for lower electronic states. rev-vdW-DF2's also tested for a magnet, and the other methods have spin only where it found one. Wavenumbers are with the slab held still, so by the reduced mass the stretch of a bond to one of its atoms is too low, by up to about half where that atom is much the lighter. Reactants and products are each at their lowest found, and apart, from runs that aren't among those timed here. Atoms count as bonded within 1.22 times the sum of their covalent radii plus 0.1 Å, and hollows of different stacking aren't told apart.", "search": "The learned potential PET-MAD began 18 scans and 40 guesses with the bonds half made, and refined the lowest, which it also tried at 24 other places. Another learned potential climbed from 32 copies of the lowest tops. DFT tried 4 of the lowest paths, and a lower one may exist. Moves between sites and conformers are taken to be faster than the step. One calculator jumped between all these structures, which is the likely cause of any warning on its trajectory's energy.", "known_errors": ["Against 15 barriers of small molecules on Ru, Rh, Ir and NiAl, derived from measurements (three are those of functionals that match molecular beams, one of them RPBE), the mean absolute error was 0.41 eV (46% of the mean size) in rev-vdW-DF2, 0.50 (55%) in r²SCAN+rVV10, 0.35 (39%) in optB88-vdW and 0.16 (18%) in RPBE. On average rev-vdW-DF2 put the 7 from the gas 0.56 eV (77%) too low, the 5 splittings on the surface 0.29 eV (31%) too low and the 3 recombinations 0.28 eV (22%) too high. In rev-vdW-DF2, 29 differences between them of over 0.2 eV (0.87 on average) were 58% off, and 86% had the right sign. So rev-vdW-DF2 missed our pass mark (0.2 eV and 25%, with differences under 50% off and 85% right in sign). RPBE met it. Trends between faces are barely tested. No measured case had a halogen, a precursor or a large ligand, or was on Mo or a silicide.", "In all 26 whole reactions that were checked against tabulated enthalpies (of metal halides, carbonyls and RuO₄), all four methods put the way from the gaseous precursor to the film too far uphill, by a mean 1.6 to 1.9 eV a molecule (47% to 57% of the mean size). Their spread doesn't show this error, and how it's shared among the steps is unknown.", "A random 162 steps were searched again on PET-MAD alone, about three times as hard and from another seed. In rev-vdW-DF2 its top was over 0.1 eV lower (about 14% of a typical barrier) in 24, and that much higher in 11. Only 10 of the lower ones were converged saddles that lead to the products, and those were at most 0.5 eV lower.", "As a test of the program alone, VASP made r²SCAN+rVV10 single points on the same structures for 1099 steps of smaller fragments without spin. Its barriers differed from our DFT code's by a mean 0.004 eV (0.6% of their mean size), and by at most 0.03."], "outcome": "The top is a saddle that was converged on DFT's forces, with a negative curvature along its mode. DFT relaxations from its two sides gave the structures before and after it. Those could stop at 0.05 eV/Å, so either may be a shelf and no true minimum.", "top_above_the_reactants_eV": {"rev-vdW-DF2": 1.24, "r²SCAN+rVV10": 1.25, "optB88-vdW": 1.18, "RPBE": 1.26, "range": "0.08 eV, 6% of their mean size (0.07 eV without RPBE)"}, "reaction_energy_eV": {"rev-vdW-DF2": -0.32, "r²SCAN+rVV10": -0.23, "optB88-vdW": -0.24, "RPBE": -0.01, "range": "0.31 eV, 155% of their mean size (0.09 eV without RPBE)", "signs": "too near zero to tell"}, "rates": {"about": "By transition-state theory, at kT/h over the highest in free energy of the top and the two sides, with no tunnelling, diffusion or count of equivalent paths. Where two fragments meet, a constant is per site, and is to be multiplied by both coverages. The adsorbate's atoms vibrate harmonically on a rigid slab, with imaginary modes and those under 50 cm⁻¹ raised to that, which understates the entropy of what is loosely bound.", "°C": [200, 300, 400], "forward": {"rev-vdW-DF2_zero_point_change_to_the_top_eV": -0.02, "rev-vdW-DF2_prefactor_over_the_top_at_300_°C_per_s": "4.2e+12", "log10_rate_constant_per_s": {"rev-vdW-DF2": [-0.4, 1.9, 3.6], "r²SCAN+rVV10": [-0.5, 1.8, 3.5], "optB88-vdW": [0.3, 2.5, 4.0], "RPBE": [-0.6, 1.8, 3.4], "range": [0.9, 0.7, 0.6], "range_without_RPBE": [0.8, 0.7, 0.5]}}, "backward": {"rev-vdW-DF2_zero_point_change_to_the_top_eV": 0.0, "rev-vdW-DF2_prefactor_over_the_top_at_300_°C_per_s": "9.6e+12", "log10_rate_constant_per_s": {"rev-vdW-DF2": [-3.6, -0.7, 1.3], "r²SCAN+rVV10": [-2.7, 0.0, 2.0], "optB88-vdW": [-2.1, 0.6, 2.4], "RPBE": [-0.5, 1.9, 3.6], "range": [3.1, 2.6, 2.3], "range_without_RPBE": [1.5, 1.3, 1.1]}}}, "in_rev-vdW-DF2": {"apart": {"MoONCl*": "Mo to 4 Mo; N to 2 Mo; O to 1 Mo", "MoOCl*": "Mo to 4 Mo; Cl to 1 Mo; O to 1 Mo", "N*": "N to 4 Mo"}, "along_the_path": {"before": {"eV_against_the_top_on_the_structures_mesh": -1.11, "parting_Mo1–N3_Å": 1.75, "bonded": "Mo to 4 Mo; Cl to 1 Mo; N to 1 Mo; O to 1 Mo"}, "top": {"eV_against_the_top_on_the_structures_mesh": 0.0, "parting_Mo1–N3_Å": 3.26, "bonded": "Mo to 4 Mo; Cl to 1 Mo; N to 1 Mo; O to 1 Mo"}, "after": {"eV_against_the_top_on_the_structures_mesh": -1.36, "parting_Mo1–N3_Å": 4.05, "bonded": "Mo to 4 Mo; Cl to 1 Mo; N to 5 Mo; O to 1 Mo"}}, "at_the_top": {"bonds_to_the_slab_Å": {"Mo1–Mo(s)": [2.5, 2.72, 2.83, 2.85], "Cl2–Mo(s)": [2.53], "N3–Mo(s)": [1.7], "O4–Mo(s)": [2.03]}, "own_bonds_Å": {"Mo1–Cl2": 2.4, "Mo1–O4": 1.82}, "bader_charge_e": -1.51, "bader_charges_e": {"Mo1": 0.88, "Cl2": -0.59, "N3": -0.84, "O4": -0.96}, "work_function_eV": {"clean": 4.15, "with_it": 4.61}, "d_band_centre_of_the_bonded_atoms_when_clean_eV": -0.3, "largest_move_of_a_slab_atom_Å": 0.47, "wavenumbers_cm-1": "90i 97 111 117 158 182 191 235 313 412 719 897", "structure_Å": "Mo1 0.00 0.00 1.60; Cl2 1.48 -1.76 2.30; N3 -2.26 -2.34 1.60; O4 -1.36 1.18 1.82; Mo(s) 1.28 1.19 -0.20; Mo(s) -1.67 -1.77 0.11; Mo(s) -1.63 1.23 -0.19; Mo(s) 1.33 -1.72 -0.22"}}, "run_times": ["a search for a fragment's poses with the learned potential PET-MAD (112 atoms): 775 s on 16 vCPUs (AMD EPYC).", "a search for a step's saddles with the learned potential PET-MAD (112 atoms): 3,592 s on 16 vCPUs (Intel Xeon).", "rev-vdW-DF2 search for a saddle and its ends in our DFT code, with the learned potential PET-MAD choosing the steps, 2 runs (112 atoms): 638 to 2,690 s each on 16 vCPUs (Intel Xeon).", "rev-vdW-DF2 relaxation of a slab in our DFT code (108 atoms): 56 s on 16 vCPUs (AMD EPYC).", "rev-vdW-DF2 single point on a slab in our DFT code, with a search for lower electronic states, 3 runs (108 to 112 atoms): 31 to 1,487 s each on 16 vCPUs (AMD EPYC, Intel Xeon).", "r²SCAN+rVV10 single point on a slab in our DFT code, with a search for lower electronic states, 2 runs (108 to 112 atoms): 227 to 681 s each on 16 vCPUs (AMD EPYC, Intel Xeon).", "optB88-vdW single point on a slab in our DFT code, with a search for lower electronic states, 2 runs (108 to 112 atoms): 68 to 95 s each on 16 vCPUs (AMD EPYC, Intel Xeon).", "RPBE single point on a slab in our DFT code, with a search for lower electronic states, 2 runs (108 to 112 atoms): 70 to 122 s each on 16 vCPUs (AMD EPYC, Intel Xeon).", "searches for saddles and their ends with a learned potential, and not DFT (112 atoms): 24 s on one shared H100.", "rev-vdW-DF2 force constants of an adsorbate by finite differences in our DFT code (112 atoms): 1,404 s on 16 vCPUs (Intel Xeon)."]}